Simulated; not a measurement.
{"formula": "ScPt2In", "space_group": "P4/mmm", "property": "electric field gradients and quadrupole couplings", "method": {"name": "r²SCAN", "program": "dft", "known_error": "These runs use's own PAW data, which differ from the ground state's."}, "notes": ["The gradients are for atoms at rest. Vzz is the tensor's principal value of largest size. A coupling is the size of eQVzz/h, for the isotope's tabulated quadrupole moment Q (Stone, IAEA, INDC(NDS)-0833, 2021).", "Spin–orbit coupling is left out, which can move the gradients at and beside Pt and In. In our tests it moved some heavy elements' by next to nothing, and Bi's in Bi₂Se₃ by over half.", "We haven't compared a gradient at Pt with measurement, so the known error doesn't cover it."], "caution": "Some of these results are doubtful; see the notes after them.", "structure": {"cell": {"a": 3.452, "c": 5.921}, "sites": [["Sc", "1a", 0, 0, 0], ["Pt", "2h", 0.5, 0.5, 0.2478], ["In", "1b", 0, 0, 0.5]], "relaxed_in": "r²SCAN", "starting_structure": "a calculated one from the Alexandria database"}, "values": {"sites": {"Sc": {"Vzz_1e21_V_per_m2": 0.94, "asymmetry": 0.03, "isotope": "45Sc", "quadrupole_coupling_size_MHz": 5.01, "highest_NQR_line_MHz": 1.07}, "Pt": {"Vzz_1e21_V_per_m2": -11.6, "asymmetry": 0.01, "Vzz_axis": "along c (towards a neighbouring Pt)"}, "In": {"Vzz_1e21_V_per_m2": -5.9, "asymmetry": 0.01, "isotope": "115In", "quadrupole_coupling_size_MHz": 110, "highest_NQR_line_MHz": 18.3}}}, "ground_state": {"method": "r²SCAN", "program": "dft", "energy_above_hull_meV_per_atom": 43, "magnetic_order": "none"}, "notes_on_the_results": {"notes": ["By Löwdin's projections in the DFT code, Pt's d orbitals hold 9.06 electrons, and dxy + dx²−y² − (dxz + dyz)/2 − dz² is +0.08, with z along the axis of Vzz. These counts move charge from anions to cations, so they compare only between sites with like neighbours, and to about 0.03 electron. A positive imbalance makes Vzz more positive, but uneven p orbitals, which aren't counted, often outweigh it.", "The gradient at Pt is what is left of large parts that cancel.", "At Sc and In, a coarser mesh of k-points may change the gradient by up to a quarter, or by 0.04 × 10²¹ V/m² where it is small.", "The remaining notes are on the crystal's structure and ground state.", "The crystal's relaxation began in space group Pmmm with 4 atoms in the primitive cell, and ended within 0.03 Å of the higher symmetry of space group P4/mmm.", "The crystal lies 43 meV per atom above another structure of this formula, one from our own calculations in space group Pmma.", "Another structure of this formula, one from the Materials Project in space group Fm-3m, lies 32 meV per atom below the crystal."]}, "run_times": {"this_property": ["r²SCAN single point with electric field gradients (4 atoms, 13,754 k-points): 4.3 min on 4 vCPUs (Intel Xeon).", "r²SCAN single point with electric field gradients on a coarser k-mesh as a check (4 atoms, 5,440 k-points): 69 s on 4 vCPUs (Intel Xeon).", "r²SCAN single point (4 atoms, 2,912 k-points): 66 s on 4 vCPUs (Intel Xeon).", "Together these used 26 vCPU-minutes."]}}